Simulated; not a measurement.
{"reaction": "[Rh(H₂O)₆]³⁺ + C₅H₇O₂⁻ ⇌ [Rh(C₅H₇O₂)(H₂O)₄]²⁺ + 2 H₂O", "what": "Binding of C₅H₇O₂⁻, to give Rh(III) with 1 × acetylacetonate, at a net charge of +2", "ligand": {"name": "acetylacetonate", "as_a_neutral_molecule": "C₅H₈O₂", "SMILES_without_its_movable_protons,_and_with_its_donors_numbered": "CC(=[O:1])[CH-:3]C(C)=[O:2]"}, "about": "An equilibrium in water at 25 °C and infinite dilution, of the sort that decides what wet etches, cleans and polishes dissolve and keep in solution. A complex here has one central atom, and is given in its lowest form found, with whatever number of bound waters that has. Ions and ligands are crossed to fill series, so many of these species would really precipitate, polymerise or react further, or form too slowly to be seen, and none of that is considered.", "series": ["Binding of C₅H₇O₂⁻, to give M(III) with 1 × acetylacetonate, at a net charge of +2", "Binding of L, with a charge of −1, to give Rh(III) with 1 × L, at a net charge of +2", "Binding of C₅H₇O₂⁻, to give Rh(III) with n × acetylacetonate, at a net charge of +3 − n"], "method": {"solvent": "There are two models of the water, both inside a continuum. The fuller one gives each solute 12 explicit outer waters, beyond any that are bound to its centre. The other has no outer waters. The continuum has no hydrogen bonds, and hydrates small or highly charged ions too weakly, so without outer waters a reaction that neutralises charge is often too favourable by many powers of ten.", "structures": "The learned potential OrbMol-v2, with a cheap continuum and corrections from DFT, searched the number of bound waters, the donors, the protons' places, the shape and the conformation. The lowest forms were then relaxed in B3LYP-D4 by PySCF, in C-PCM water with SMD's radii, with def2-SVP on H to F, def2-TZVP on heavier atoms (less the main groups' f functions), and diffuse functions on N, chalcogens and halogens. They were ranked by their free energy in ωB97M-V, the main method, less 8 kJ/mol for each bound water, which is our estimate of its gain from outer waters. The lowest was given outer waters, as were any close second and any likely form with one or two more bound waters, which may last only among outer ones. The lowest of those was then taken, by that method and the potential's vibrations, or by DFT's own where those were in doubt. It's used in every method. The model with no outer waters uses the form from which that cluster was begun, which needn't be its own lowest. Except under its clusters, a species is described below as it is with no outer waters.", "outer_waters": "The learned potential searched about 250 arrangements of the outer waters on that form, and B3LYP-D4 relaxed the whole of the likeliest cluster in which the solute keeps its protons and ligands. Its vibrations are from one-sided differences of DFT's forces, less the potential's estimate of their anharmonic error. A solute X has the chemical potential of X(H₂O)₁₂, less that of (H₂O)₁₂ at a twelfth of the liquid's concentration. One minimum so stands for the liquid's many arrangements. Bound waters may come off as it relaxes, which leaves more than 12 outer ones, and those further ones are subtracted at water's own chemical potential. The solute's conformation isn't searched again among the waters, so it may keep an inner hydrogen bond that they would really open. A free ligand, or an ion with only water's ligands, usually has the mean of two or three independent searches. Any CCSD(T) value with outer waters is ωB97M-V's, plus what CCSD(T) changes in the reaction without them, in which each proton is for this counted as H₃O⁺ less H₂O. There is none if a species has another form among the waters.", "free_energies": "All methods share the terms for nuclear motion: a rigid rotor with B3LYP-D4's unscaled harmonic vibrations, from differences of its forces, with Grimme's free-rotor entropy for modes under about 100 cm⁻¹. Small imaginary wavenumbers, which waters' nearly free turns often give, count as real. The terms include the spin's multiplicity and the symmetry number, which for a complex and its clusters is that of its donors on the nearest ideal polyhedron, halved if it's chiral and its ligand isn't. A linear complex has the whole molecule's, if that is larger. Other forms, conformers and orbital degeneracy aren't counted. Solutes are at 1 mol/L, and water is the pure liquid.", "energies": "Final energies are single points by PySCF, in the def2-TZVPD basis with density fitting, in SMD's continuum of water at 25 °C, with SMD18's radii for Br and I and at least 2 Å for each metal. Elements past Kr have def2's scalar-relativistic core potentials, and there is no other relativity, no spin–orbit coupling and no counterpoise correction. The second continuum is C-PCM, with 1.2 times the van der Waals radii (1.32 Å for H, and at least 2.4 Å for metals) and no surface tensions. The values in a vacuum are on the same structures. There most ions with two or more negative charges don't bind their last electrons, which only the basis holds in. CCSD(T) is a composite estimate of its basis limit in a vacuum, with ωB97M-V's solvation energy added: Hartree–Fock in quadruple zeta, MP2's correlation extrapolated from triple and quadruple zeta (both by PySCF), and Psi4's DLPNO-CCSD(T) less its local MP2 in triple zeta, with its normal cut-offs, but for a tight one on pairs and looser ones on triples. The bases are jun-cc-pV(n+d)Z for H, B to F and Al to Cl, cc-pwCVnZ for the d block, and aug-cc-pwCVnZ less its highest diffuse shell for the heavier p block, with core potentials from Cu on. The d block's outer cores and the heavier p block's d shells are correlated, and other cores are frozen. On 14 small reactions of ours, the local approximation was 0.014 eV (0.6% of their mean size) from canonical CCSD(T) on average, and at most 0.04 eV (3%), and bound every complex a little too weakly.", "water": "With outer waters, a water molecule's chemical potential is the step from (H₂O)₁₂ to (H₂O)₁₃, by the means of about 16 searches of each. Without them, it's that of one molecule in the continuum, at 55.34 mol/L.", "properties": "Charges, spins and Wiberg's bond orders are of ωB97M-V's orbitals in SMD, in intrinsic atomic orbitals that are built on the free atoms' Hartree–Fock orbitals. The frontier levels are that calculation's too, where the lowest empty one is often a diffuse state, and the dipole is about the centre of mass.", "tests": "Of 464 species that were searched again with twice the starts, 13 came out over 14 kJ/mol lower with outer waters, which is 2.5 powers of ten in a constant, and 13 as much higher. The largest fall was 25 kJ/mol. Of 925 searches of outer waters on ions that had several, 1 ended over 25 kJ/mol above their middle one, or the lower of two. Such a stray is left out, but wouldn't be noticed in a complex with a ligand, which nearly always has only one. In 189 reactions with no outer waters, ωB97M-V/def2-QZVPPD was 2.9 kJ/mol from the main method on average (4.2% of their free energies' mean size). In 189 reactions with no outer waters, ωB97M-V by Psi4 was 0.9 kJ/mol from the main method on average (1.3% of their free energies' mean size).", "runs": "The runs below include those on rival forms, whose warnings needn't apply to the forms that are used."}, "results": [{"model": "with 12 outer waters", "equation": "[Rh(H₂O)₆]³⁺ + C₅H₇O₂⁻ ⇌ [Rh(C₅H₇O₂)(H₂O)₄]²⁺ + 2 H₂O", "known_error": "Against 553 binding constants that were measured, or follow from measured constants, ωB97M-V's values with 12 outer waters were 2.5 powers of ten off on average (50% of their mean size), with a mean error of +1.8. The other methods' average misses were: PBE0-D3(BJ) 3.3, r²SCAN-D4 2.9, CCSD(T) 2.5 (on 131). Between like-charged cases that differ only in the ion or the ligand, the 2741 changes were off by 67% of their measured mean size, and 92% of the 1754 of a power of ten or more had the right sign. Within one oxidation state, the 2708 changes were off by 67% of their measured mean size, and 92% of the 1736 of a power of ten or more had the right sign. The check of ωB97M-V, whose marks were 2 powers of ten, 50% and 85%, was missed. For the 172 with a ligand that we class, like this one, as binding by two donors, the mean error was +2.3, with a standard deviation of 1.8. For the 51 with this case's charges, the mean error was +0.3, with a standard deviation of 2.1. For the 27 with this ligand, the mean error was +2.8, with a standard deviation of 1.5. Too few have this ion to give an error for those.", "scatter": "Independent searches of one solute's outer waters scatter by about 6 kJ/mol, which here is a standard deviation of about 1.3 in the value.", "log₁₀ K of binding": {"ωB97M-V": 17.2, "PBE0-D3(BJ)": 19.0, "r²SCAN-D4": 19.2, "CCSD(T)": 20.2}, "agreement": "The 4 methods agree in sign, and span 3.0, or 17% of ωB97M-V's value. They share the structures and the model of the water, whose errors aren't in that spread."}, {"model": "with no outer waters", "equation": "[Rh(H₂O)₆]³⁺ + C₅H₇O₂⁻ ⇌ [Rh(C₅H₇O₂)(H₂O)₄]²⁺ + 2 H₂O", "known_error": "Against 553 binding constants that were measured, or follow from measured constants, ωB97M-V's values with no outer waters were 9.3 powers of ten off on average (185% of their mean size), with a mean error of +9.3. The other methods' average misses were: PBE0-D3(BJ) 10.0, r²SCAN-D4 10.1, LC-ωPBE-D3(BJ) 10.4, CCSD(T) 9.1 (on 188). Between like-charged cases that differ only in the ion or the ligand, the 2741 changes were off by 121% of their measured mean size, and 93% of the 1754 of a power of ten or more had the right sign. Within one oxidation state, the 2708 changes were off by 120% of their measured mean size, and 93% of the 1736 of a power of ten or more had the right sign. The check of ωB97M-V, whose marks were 2 powers of ten, 50% and 85%, was missed. For the 172 with a ligand that we class, like this one, as binding by two donors, the mean error was +9.8, with a standard deviation of 4.6. For the 51 with this case's charges, the mean error was +10.5, with a standard deviation of 5.4. For the 27 with this ligand, the mean error was +10.1, with a standard deviation of 3.0. Too few have this ion to give an error for those.", "log₁₀ K of binding": {"ωB97M-V": 29.4, "PBE0-D3(BJ)": 30.8, "r²SCAN-D4": 32.0, "LC-ωPBE-D3(BJ)": 30.2, "CCSD(T)": 32.3}, "agreement": "The 5 methods agree in sign, and span 2.9, or 10% of ωB97M-V's value. They share the structures and the model of the water, whose errors aren't in that spread.", "in_another_continuum": {"ωB97M-V in C-PCM": 40.7}}], "free_energy's_parts_kJ_per_mol": {"ωB97M-V energy in a vacuum": -1501.2, "ωB97M-V SMD solvation": 1352.3, "B3LYP-D4 nuclear motion, with spin and symmetry": -18.9, "total with no outer waters": -167.8, "ωB97M-V change to the model with outer waters": 69.3, "total with 12 outer waters": -98.5}, "species": [{"species": "[Rh(H₂O)₆]³⁺", "spin": "singlet", "spins_tried": ["singlet"], "coordination_number": 6, "shape": "octahedral", "bonds_to_the_centre": [{"donor": "H₂O", "B3LYP-D4_lengths_Å": [2.039, 2.039, 2.04, 2.04, 2.041, 2.042], "ωB97M-V_bond_orders": [0.37, 0.37, 0.37, 0.37, 0.37, 0.37]}], "ωB97M-V_charges_e": {"Rh": 1.47, "H₂O, on average": 0.26}, "most_positive_proton": {"on": "O", "ωB97M-V_charge_e": 0.458, "B3LYP-D4_bond_length_Å": 0.976}, "ωB97M-V_levels_eV": {"highest filled": -11.937, "lowest empty": -0.807}, "ωB97M-V_dipole_D": 5.54, "ωB97M-V_SMD_solvation_energy_kJ_per_mol": -2022.3, "CCSD_T1_diagnostic": 0.0169, "B3LYP-D4_zero_point_energy_kJ_per_mol": 412.5, "symmetry_number": 24, "searched": {"relaxations by the learned potential": 264, "constitutions ranked by DFT": 4, "forms that DFT began to relax": 5}, "its_clusters_with_outer_waters": [{"hydrogen_bonds_given_to_the_outer_waters": 12, "hydrogen_bonds_taken_from_them": 3, "ωB97M-V_charge_on_them_e": 1.0, "B3LYP-D4_bonds_to_the_centre_Å": {"H₂O": [2.039, 2.041, 2.051, 2.056, 2.058, 2.059]}, "ωB97M-V_chemical_potential_less_that_with_no_outer_waters_kJ_per_mol": -100.4}, {"hydrogen_bonds_given_to_the_outer_waters": 12, "hydrogen_bonds_taken_from_them": 4, "ωB97M-V_charge_on_them_e": 0.99, "B3LYP-D4_bonds_to_the_centre_Å": {"H₂O": [2.039, 2.042, 2.045, 2.051, 2.061, 2.067]}, "ωB97M-V_chemical_potential_less_that_with_no_outer_waters_kJ_per_mol": -102.0}, {"hydrogen_bonds_given_to_the_outer_waters": 12, "hydrogen_bonds_taken_from_them": 3, "ωB97M-V_charge_on_them_e": 1.0, "B3LYP-D4_bonds_to_the_centre_Å": {"H₂O": [2.043, 2.046, 2.048, 2.051, 2.059, 2.06]}, "ωB97M-V_chemical_potential_less_that_with_no_outer_waters_kJ_per_mol": -105.0}]}, {"species": "C₅H₇O₂⁻", "spin": "singlet", "ωB97M-V_most_negative_donor's_charge_e": -0.73, "ωB97M-V_levels_eV": {"highest filled": -7.917, "lowest empty": 1.159}, "ωB97M-V_dipole_D": 3.38, "ωB97M-V_SMD_solvation_energy_kJ_per_mol": -252.1, "CCSD_T1_diagnostic": 0.0166, "B3LYP-D4_zero_point_energy_kJ_per_mol": 285.4, "symmetry_number": 1, "searched": {"relaxations by the learned potential": 176, "constitutions ranked by DFT": 1, "forms that DFT began to relax": 3}, "its_clusters_with_outer_waters": [{"hydrogen_bonds_given_to_the_outer_waters": 0, "hydrogen_bonds_taken_from_them": 6, "ωB97M-V_charge_on_them_e": -0.41, "ωB97M-V_chemical_potential_less_that_with_no_outer_waters_kJ_per_mol": -14.3}, {"hydrogen_bonds_given_to_the_outer_waters": 0, "hydrogen_bonds_taken_from_them": 5, "ωB97M-V_charge_on_them_e": -0.37, "ωB97M-V_chemical_potential_less_that_with_no_outer_waters_kJ_per_mol": -11.1}, {"hydrogen_bonds_given_to_the_outer_waters": 0, "hydrogen_bonds_taken_from_them": 5, "ωB97M-V_charge_on_them_e": -0.37, "ωB97M-V_chemical_potential_less_that_with_no_outer_waters_kJ_per_mol": -7.1}]}, {"species": "[Rh(C₅H₇O₂)(H₂O)₄]²⁺", "spin": "singlet", "spins_tried": ["singlet"], "coordination_number": 6, "shape": "octahedral", "opposite_each_other": ["H₂O and H₂O", "H₂O and carbonyl O of C₅H₇O₂", "H₂O and carbonyl O of C₅H₇O₂"], "bonds_to_the_centre": [{"donor": "carbonyl O of C₅H₇O₂", "B3LYP-D4_lengths_Å": [1.97, 1.971], "ωB97M-V_bond_orders": [0.48, 0.48]}, {"donor": "H₂O", "B3LYP-D4_lengths_Å": [2.05, 2.05, 2.093, 2.094], "ωB97M-V_bond_orders": [0.35, 0.35, 0.29, 0.29]}], "ωB97M-V_charges_e": {"Rh": 1.39, "C₅H₇O₂": -0.27, "H₂O, on average": 0.22}, "most_positive_proton": {"on": "O", "ωB97M-V_charge_e": 0.452, "B3LYP-D4_bond_length_Å": 0.975}, "ωB97M-V_levels_eV": {"highest filled": -9.382, "lowest empty": -0.273}, "ωB97M-V_dipole_D": 10.53, "ωB97M-V_SMD_solvation_energy_kJ_per_mol": -860.4, "CCSD_T1_diagnostic": 0.02, "B3LYP-D4_zero_point_energy_kJ_per_mol": 569.2, "symmetry_number": 2, "searched": {"relaxations by the learned potential": 220, "constitutions ranked by DFT": 15, "forms that DFT began to relax": 7}, "B3LYP-D4_harmonic_wavenumbers_cm⁻¹": "53 65 72 77 92 137 148 152 161 166 169 175 177 193 214 247 265 270 288 328 414 418 448 454 459 487 571 616 620 669 677 681 682 720 781 785 821 836 861 960 980 1027 1036 1038 1049 1224 1303 1355 1359 1381 1418 1418 1427 1446 1550 1574 1593 1596 1597 1601 3041 3041 3118 3118 3170 3170 3233 3692 3698 3703 3706 3764 3766 3775 3776", "B3LYP-D4_atoms_Å": "Rh 0.000 0.000 0.000; C 3.063 -2.506 -1.518; C 2.387 -1.271 -0.998; O 1.143 -1.440 -0.709; C 3.102 -0.072 -0.866; C 2.610 1.156 -0.400; C 3.510 2.354 -0.322; O 1.404 1.382 -0.011; H 2.545 -2.845 -2.429; H 2.972 -3.310 -0.771; H 4.122 -2.326 -1.741; H 4.151 -0.097 -1.156; H 4.527 2.120 -0.658; H 3.536 2.720 0.717; H 3.091 3.162 -0.944; O -0.480 0.521 -1.924; O -1.324 1.463 0.699; O 0.586 -0.520 1.894; O -1.553 -1.400 0.118; H -1.807 1.195 1.502; H -0.076 -1.069 2.352; H -0.539 -0.251 -2.517; H -1.322 -2.247 -0.305; H 0.735 0.254 2.468; H -0.874 2.296 0.928; H -1.342 0.973 -1.987; H -2.375 -1.106 -0.316", "its_clusters_with_outer_waters": [{"hydrogen_bonds_given_to_the_outer_waters": 8, "hydrogen_bonds_taken_from_them": 4, "ωB97M-V_charge_on_them_e": 0.58, "B3LYP-D4_bonds_to_the_centre_Å": {"carbonyl O of C₅H₇O₂": [1.993, 1.998], "H₂O": [2.049, 2.05, 2.05, 2.086]}, "ωB97M-V_chemical_potential_less_that_with_no_outer_waters_kJ_per_mol": -62.0}], "the_first_cluster's_B3LYP-D4_atoms_Å": "Rh 0.000 0.000 0.000; C 2.825 -3.166 -0.522; C 2.265 -1.774 -0.498; O 1.041 -1.702 -0.108; C 3.062 -0.686 -0.884; C 2.691 0.666 -0.903; C 3.680 1.715 -1.319; O 1.536 1.129 -0.581; H 2.224 -3.783 -1.210; H 2.733 -3.611 0.481; H 3.874 -3.180 -0.838; H 4.082 -0.915 -1.189; H 4.642 1.278 -1.612; H 3.833 2.417 -0.483; H 3.262 2.294 -2.158; O -0.575 -0.171 -1.960; O -1.111 1.722 0.061; O 0.672 0.221 1.923; O -1.640 -1.116 0.646; H -1.957 1.790 0.586; H 0.050 -0.218 2.570; H -0.561 -1.120 -2.302; H -1.548 -2.064 0.364; H 0.730 1.186 2.196; H -0.566 2.529 0.223; H -1.507 0.169 -2.121; H -2.542 -0.807 0.307; O 0.434 2.036 -3.451; H 0.128 1.889 -4.358; H 0.182 1.222 -2.965; O -3.013 0.741 -2.475; H -3.312 0.623 -3.389; H -3.133 1.708 -2.256; O -0.732 4.185 -2.221; H -0.658 4.961 -2.797; H -0.327 3.434 -2.728; O -0.587 -2.654 -2.815; H -1.304 -2.818 -3.447; H -0.829 -3.157 -2.006; O -1.145 -1.084 3.372; H -1.604 -1.189 2.511; H -1.724 -0.517 3.905; O 0.720 3.735 0.059; H 0.258 4.098 -0.734; H 1.266 3.002 -0.289; O -3.310 3.290 -1.666; H -2.411 3.671 -1.803; H -3.382 3.122 -0.708; O -3.977 -0.331 -0.185; H -3.800 -0.044 -1.113; H -4.677 -1.027 -0.213; O -3.526 2.034 1.037; H -3.890 1.166 0.733; H -3.746 2.111 1.977; O 0.889 2.760 2.668; H 0.755 3.292 1.855; H 0.169 3.020 3.263; O -0.949 -3.559 -0.227; H -1.052 -4.409 0.227; H -0.038 -3.248 -0.043; O -5.862 -2.316 -0.254; H -6.756 -1.998 -0.458; H -5.955 -2.770 0.599"}], "run_times": ["a search by a learned potential (OrbMol-v2, with a cheap continuum), with single points by B3LYP-D4 in C-PCM water in PySCF, 3 runs (3 to 19 atoms): 18 to 146 s each on 8 vCPUs (AMD EPYC).", "relaxation of the likeliest forms by B3LYP-D4 in C-PCM water, in PySCF, 2 runs (19 to 30 atoms): 352 to 628 s each on 8 vCPUs (AMD EPYC).", "a search by a learned potential (OrbMol-v2, with a cheap continuum), with single points and forces by B3LYP-D4 in C-PCM water in PySCF (19 atoms): 122 s on 8 vCPUs (AMD EPYC).", "relaxation of the likeliest forms by B3LYP-D4 in C-PCM water, in PySCF, 2 runs (3 to 14 atoms): 17 to 129 s each on 4 vCPUs (AMD EPYC).", "vibrations by B3LYP-D4 in C-PCM water, in PySCF, 2 runs (3 to 14 atoms): 5 to 218 s each on 4 vCPUs (AMD EPYC).", "def2-TZVPD single points in PySCF, in four functionals in SMD water, and in ωB97M-V also in C-PCM and a vacuum, 10 runs (3 to 27 atoms): 11 to 1,996 s each on 4 vCPUs (AMD EPYC, Intel Xeon).", "vibrations by B3LYP-D4 in C-PCM water, in PySCF, 2 runs (19 to 27 atoms): 204 to 1,492 s each on 16 vCPUs (AMD EPYC, Intel Xeon).", "a search of outer waters by a learned potential (OrbMol-v2, with a cheap continuum), 7 runs (50 to 63 atoms): 498 to 1,925 s each on 32 vCPUs (AMD EPYC, Intel Xeon).", "relaxation with outer waters by B3LYP-D4 in C-PCM water, in PySCF, 7 runs (50 to 63 atoms): 524 to 1,359 s each on 16 vCPUs (AMD EPYC, Intel Xeon).", "vibrations with outer waters by B3LYP-D4 in C-PCM water, in PySCF, 15 runs (50 to 63 atoms): 952 to 4,197 s each on 32 vCPUs (AMD EPYC, Intel Xeon).", "def2-TZVPD single points in PySCF, in three functionals in SMD water, 6 runs (50 to 55 atoms): 1,127 to 1,508 s each on 16 vCPUs (AMD EPYC).", "a search by a learned potential (OrbMol-v2, with a cheap continuum), with single points and forces by B3LYP-D4 in C-PCM water in PySCF (30 atoms): 489 s on 16 vCPUs (AMD EPYC).", "def2-TZVPD single points in PySCF, in three functionals in SMD water (63 atoms): 2,093 s on 32 vCPUs (Intel Xeon)."]}